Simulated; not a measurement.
{"formula": "VSiP", "space_group": "C2/m", "property": "vacancy", "of": {"defect": "V vacancy", "charge": 0}, "method": {"name": "r²SCAN supercell, relaxed in a fixed cell", "program": "dft", "known_error": "In 25 pure metals the vacancy's energy was 0.3 eV from the measured one on average and up to 1.1 eV off; no alloy or metallic compound was checked, and of magnetic compounds only two oxides, whose O vacancies were 0.3 and 0.9 eV too high."}, "notes": ["It is in a supercell of 72 atoms that repeats every 9.3 Å.", "In the compound the chemical potential of V is at most its element's, and wherever it is lower, the vacancy costs less by as much."], "structure": {"cell": {"a": 8.155, "b": 3.113, "c": 6.279, "beta": 112.71}, "sites": [["V", "4i", 0.0017, 0, 0.2633], ["Si", "4i", 0.3391, 0, 0.9248], ["P", "4i", 0.3359, 0, 0.4075]], "relaxed_in": "r²SCAN", "starting_structure": "a calculated one from the Alexandria database"}, "values": {"formation_energy_with_its_atom_put_in_its_element_eV": 3.24, "the_same_with_no_atom_moved_eV": 3.43, "element_as": "bcc V (space group Im-3m)", "change_of_net_moment_muB": 0.0}, "ground_state": {"method": "r²SCAN", "program": "dft", "energy_above_hull_meV_per_atom": 121, "magnetic_order": "none"}, "notes_on_the_results": {"notes": ["Relaxing moves the nearest atoms: 5 P by 0.02 Å inwards on average; 5 Si by 0.07 Å inwards on average.", "A learned potential (PET-OMat) gave DFT its first guess, and found no other low minimum by pushing the atoms around this vacancy."]}, "run_times": {"this_property": ["The learned potential PET-OMat, relaxations of a supercell with a vacancy (71 atoms, 1 defect position): 29 s on 16 vCPUs (AMD EPYC).", "r²SCAN relaxation in a fixed cell, 2 runs (3×3×3 k-mesh): 53 s (71 atoms, 5 steps) and 67 s (72 atoms, 4 steps) on 16 vCPUs (Intel Xeon).", "r²SCAN single point, 5 runs: from 22 s (6 atoms, 2,160 k-points) to 90 s (71 atoms, 180 k-points) on 16 vCPUs, summing to 4.3 min.", "r²SCAN single point (6 atoms, 324 k-points): 5 s on 4 vCPUs (AMD EPYC).", "Together these used 1.8 vCPU-hours.", "Its runs, timed or not, include those on the perfect crystal, but not any shared ones behind its element's energy."]}}